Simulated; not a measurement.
{"formula": "PbMoO4", "space_group": "I4_1/a", "property": "infrared spectrum", "method": {"name": "r²SCAN, from the harmonic vibrations at Γ and the Born charges", "program": "dft", "known_error": "In our tests of r²SCAN on 200 measured infrared and Raman lines of 41 crystals, half of the frequencies were within 1.6% and nine in ten within 7%, soft ones worst, but no intensity was compared with a measurement."}, "notes": ["By symmetry, the optical modes are 3Ag + 5Bg + 5Eg, seen in Raman spectra alone; 4Au + 4Eu, seen in infrared spectra alone; and 3Bu, seen in neither.", "Only a few kinds of bond are examined in naming a mode's motion, so it may also stretch others.", "The lines are at their harmonic, transverse frequencies. Stability away from Γ wasn't calculated. Intensities are areas, averaged over directions and for a mole of the formula as it's written. A relative one has the largest as 100, and is null where symmetry forbids the line. Brackets give the direction of the field that is absorbed. Only the main shares of the kinetic energy are given.", "The values leave out spin–orbit coupling.", "The remaining notes are on the crystal's structure and ground state.", "The gap in r²SCAN is typically 20 to 30% too narrow, by our tests.", "With spin–orbit coupling a gap in r²SCAN is usually too narrow, so it needn't be nearer the real one than the gap without."], "caution": "The crystal's structure or ground state is in some doubt; see the notes after the results.", "structure": {"origin_choice": 2, "cell": {"a": 5.455, "c": 12.065}, "sites": [["Pb", "4a", 0, 0.25, 0.125], ["Mo", "4b", 0, 0.25, 0.625], ["O", "16f", 0.1385, 0.0166, 0.7063]], "relaxed_in": "r²SCAN", "starting_structure": "a measured one from the Crystallography Open Database"}, "values": {"infrared_active_lines": 8, "strongest_line_cm-1": 766, "its_intensity_km_per_mol": 3605, "total_intensity_km_per_mol": 6055, "highest_polar_longitudinal_frequency_cm-1": 893, "lines": [{"frequency_cm-1": 60, "symmetry": "Eg", "relative_intensity": null, "raman_active": true, "kinetic_energy": "Pb 96%"}, {"frequency_cm-1": 67, "symmetry": "Au (∥ c)", "relative_intensity": 5, "raman_active": false, "kinetic_energy": "Pb 43%, Mo 35%, O 22%", "motion": "shifts MoO₄ groups"}, {"frequency_cm-1": 71, "symmetry": "Bg", "relative_intensity": null, "raman_active": true, "kinetic_energy": "Pb 95%"}, {"frequency_cm-1": 77, "symmetry": "Bg", "relative_intensity": null, "raman_active": true, "kinetic_energy": "Mo 68%, O 27%", "motion": "shifts MoO₄ groups"}, {"frequency_cm-1": 81, "symmetry": "Eu (⊥ c)", "relative_intensity": 13, "raman_active": false, "kinetic_energy": "Pb 36%, O 35%, Mo 30%"}, {"frequency_cm-1": 109, "symmetry": "Eg", "relative_intensity": null, "raman_active": true, "kinetic_energy": "Mo 49%, O 48%", "motion": "shifts MoO₄ groups"}, {"frequency_cm-1": 109, "symmetry": "Eu (⊥ c)", "relative_intensity": 0, "raman_active": false, "kinetic_energy": "O 91%", "motion": "turns MoO₄ groups"}, {"frequency_cm-1": 177, "symmetry": "Ag", "relative_intensity": null, "raman_active": true, "kinetic_energy": "O 100%", "motion": "turns MoO₄ groups"}, {"frequency_cm-1": 196, "symmetry": "Eg", "relative_intensity": null, "raman_active": true, "kinetic_energy": "O 82%, Mo 18%", "motion": "turns MoO₄ groups"}, {"frequency_cm-1": 216, "symmetry": "Bu", "relative_intensity": null, "raman_active": false, "kinetic_energy": "O 100%", "motion": "turns MoO₄ groups"}, {"frequency_cm-1": 257, "symmetry": "Au (∥ c)", "relative_intensity": 3, "raman_active": false, "kinetic_energy": "O 85%", "motion": "bends MoO₄ groups"}, {"frequency_cm-1": 299, "symmetry": "Eu (⊥ c)", "relative_intensity": 6, "raman_active": false, "kinetic_energy": "O 81%, Mo 19%", "motion": "bends MoO₄ groups"}, {"frequency_cm-1": 315, "symmetry": "Bg", "relative_intensity": null, "raman_active": true, "kinetic_energy": "O 100%", "motion": "bends MoO₄ groups"}, {"frequency_cm-1": 316, "symmetry": "Ag", "relative_intensity": null, "raman_active": true, "kinetic_energy": "O 100%", "motion": "bends MoO₄ groups"}, {"frequency_cm-1": 355, "symmetry": "Bg", "relative_intensity": null, "raman_active": true, "kinetic_energy": "O 97%", "motion": "bends MoO₄ groups"}, {"frequency_cm-1": 359, "symmetry": "Eg", "relative_intensity": null, "raman_active": true, "kinetic_energy": "O 92%", "motion": "bends MoO₄ groups"}, {"frequency_cm-1": 370, "symmetry": "Au (∥ c)", "relative_intensity": 3, "raman_active": false, "kinetic_energy": "O 95%", "motion": "bends MoO₄ groups"}, {"frequency_cm-1": 388, "symmetry": "Bu", "relative_intensity": null, "raman_active": false, "kinetic_energy": "O 100%", "motion": "bends MoO₄ groups"}, {"frequency_cm-1": 758, "symmetry": "Eg", "relative_intensity": null, "raman_active": true, "kinetic_energy": "O 77%, Mo 23%", "motion": "stretches Mo–O antisymmetrically"}, {"frequency_cm-1": 764, "symmetry": "Au (∥ c)", "relative_intensity": 37, "raman_active": false, "kinetic_energy": "O 81%, Mo 19%", "motion": "stretches Mo–O antisymmetrically"}, {"frequency_cm-1": 766, "symmetry": "Eu (⊥ c)", "relative_intensity": 100, "raman_active": false, "kinetic_energy": "O 76%, Mo 24%", "motion": "stretches Mo–O antisymmetrically"}, {"frequency_cm-1": 782, "symmetry": "Bg", "relative_intensity": null, "raman_active": true, "kinetic_energy": "O 74%, Mo 25%", "motion": "stretches Mo–O antisymmetrically"}, {"frequency_cm-1": 884, "symmetry": "Bu", "relative_intensity": null, "raman_active": false, "kinetic_energy": "O 100%", "motion": "stretches Mo–O symmetrically"}, {"frequency_cm-1": 884, "symmetry": "Ag", "relative_intensity": null, "raman_active": true, "kinetic_energy": "O 100%", "motion": "stretches Mo–O symmetrically"}]}, "ground_state": {"method": "r²SCAN", "program": "dft", "energy_above_hull_meV_per_atom": 0, "magnetic_order": "none"}, "notes_on_the_results": {"notes": ["The Born charges, as means over directions and each element's atoms, are 3.94 for Pb, 4.92 for Mo and −2.21 for O. A line's dipole needn't follow from the mean Born charges, since their principal values run from −4.20 to −0.85 for O.", "The remaining notes are on the crystal's structure and ground state.", "Learned potentials relaxed some other structures of this formula and put them higher, and DFT didn't calculate them, so one may still be lower."]}, "run_times": {"this_property": ["r²SCAN DFPT Γ-point phonons, permittivity and Born charges with their ground state (12 atoms, 75 k-points, further k-points of its own for the field's response): 21 s on 16 vCPUs (AMD EPYC)."]}}